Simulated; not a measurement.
{"formula": "Tl2PuO2F4", "space_group": "C2/m", "property": "orbital make-up of the electronic states", "method": {"name": "r²SCAN+U (U = 1 eV on Pu), with Löwdin's projections of the states", "program": "dft", "known_error": "We haven't tested it with a U on an f shell, and without a U another choice of orbitals often changes a share by 10 to 60% of itself, and typically moves a centre by 0.1 eV, or by 0.3 for an early metal's d and 0.7 for a metal's p."}, "notes": ["The DFT code projects the states on free atoms' orbitals, made orthogonal by Löwdin's method, and our own script averages over energy, so counts and shares are approximate.", "A shell's centre is the mean energy of the middle 80% of its filled states, over all its element's atoms, and its marks are the means around their 10% and 90% points. Its count includes its share of the bonds, so a formally empty shell has one too.", "What a shell has below the lowest energy that is counted, as in the 2s bands of N, O and F, is left out, so its count can be short.", "Energies are from the valence-band top, and states are counted down to −12 eV, or −17 for Tl 6s. A shell may have gaps between its marks, so its centre is a mean and needn't be a level. Weight in a distant band can pull a mark far out, and the centre too.", "The U lowers the filled states of the shell that it acts on and raises the empty ones, so these figures depend on its size.", "In reality the 5f states of Pu are much changed by spin–orbit coupling and by correlation, which are left out, so their figures are only a rough guide.", "The shares of the highest filled and the lowest empty state are means over any states that are degenerate with them. Those within 0.3 eV can differ, since a flatter band nearby can outweigh that state.", "The rest of the states lies in shells that aren't named, such as most elements' outer s, or in no orbital, as between the atoms. Most metals' empty p shells aren't projected on, so their neighbours' counts and shares take in part of that weight.", "The d shell of Pu is wide enough to take in part of the neighbours' states, so its weight in the filled states can be too high.", "These states are calculated without spin–orbit coupling, which would split Tl 6p.", "The remaining notes are on the crystal's structure and ground state.", "r²SCAN+U can choose the wrong magnetic order, or give one to a crystal that really has none."], "caution": "The crystal's structure or ground state is in some doubt; see the notes after the results.", "values": {"filled_shells": {"Tl 6s": {"electrons_per_atom": 1.8, "centre_eV": -1.8, "lower_mark_eV": -4.4, "upper_mark_eV": -0.3}, "Tl 6p": {"electrons_per_atom": 0.4, "centre_eV": -2.96, "lower_mark_eV": -4.3, "upper_mark_eV": -0.9}, "Pu 6d": {"electrons_per_atom": 1.5, "centre_eV": -3.62, "lower_mark_eV": -4.4, "upper_mark_eV": -2.5}, "Pu 5f": {"electrons_per_atom": 4.7, "centre_eV": -1.72, "lower_mark_eV": -3.2, "upper_mark_eV": -0.3}, "O 2p": {"electrons_per_atom": 4.2, "centre_eV": -2.72, "lower_mark_eV": -3.9, "upper_mark_eV": -1.5}, "F 2p": {"electrons_per_atom": 5.5, "centre_eV": -2.42, "lower_mark_eV": -3.8, "upper_mark_eV": -1.2}}, "shares_within_0.3_eV_of_the_valence_band_top_percent": {"Pu 5f": 42, "F 2p": 31, "Tl 6s": 20, "O 2p": 3, "Tl 6p": 1, "the rest": 2}, "shares_within_0.3_eV_of_the_conduction_band_bottom_percent": {"Pu 5f": 90, "F 2p": 7, "O 2p": 1, "the rest": 2}, "shares_of_the_highest_filled_state_percent": {"F 2p": 42, "Tl 6s": 39, "Pu 5f": 10, "O 2p": 5, "Tl 6p": 1, "the rest": 2}, "shares_of_the_lowest_empty_state_percent": {"Pu 5f": 91, "F 2p": 6, "Tl 6p": 1, "the rest": 1}, "other_spins_edge_below_the_valence_band_top_eV": 0.05, "other_spins_edge_above_the_conduction_band_bottom_eV": 0.36, "top_and_bottom_have_opposite_spins": true}, "structure": {"cell": {"a": 10.446, "b": 6.414, "c": 4.781, "beta": 90.68}, "sites": [["Tl", "4i", 0.3457, 0, 0.6755], ["Pu", "2a", 0, 0, 0], ["O", "4i", 0.1332, 0, 0.2299], ["F", "8j", 0.0859, 0.2592, 0.7602]], "relaxed_in": "r²SCAN+U (U = 1 eV on Pu)", "starting_structure": "a calculated one from the Alexandria database"}, "ground_state": {"method": "r²SCAN+U", "program": "dft", "energy_above_hull_meV_per_atom": 88, "magnetic_order": "ferromagnetic", "kind_of_order_is_decided_in_this_method": false}, "notes_on_the_results": {"notes": ["The remaining notes are on the crystal's structure and ground state.", "The ground state's moments on plutonium are the spins alone, without the orbital moments that spin–orbit coupling brings. The real moments on plutonium, and their order, may be quite different, or they may vanish.", "The magnetic order is undecided, since the lowest states are too close to rank with confidence.", "The electrons with a U may settle in several states, and this is the lowest that a search found in this cell."]}, "run_times": {"this_property": ["r²SCAN+U single point with density of states (9 atoms, 150 k-points, 1,200-point k-mesh for the density of states, spin-polarised): 62 s on 16 vCPUs (Intel Xeon)."]}}